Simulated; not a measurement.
{"film": "amorphous In–Ga–Zn oxide (In:Ga:Zn = 2:1:3)", "defect": "one H in an oxygen vacancy", "method": "Plane-wave PAW DFT in VASP 6.6.1, with the potentials In_d, Ga_d_GW, Zn, O and H, at 450 eV, in a periodic amorphous cell of about 72 metal atoms, made self-consistent at the one k-point (¼, ¼, ¼). Each run begins with a rough one in PBEsol, which in a charged cell gives a BRMIX warning, as it starts from neutral atoms. Every run is a single point at a structure that r²SCAN relaxed in our DFT code, in a cell that a learned potential had quenched. A defect's structure is a minimum from a search about one site. It needn't be the lowest there, nor its charge the stable one. The cell has one defect for about 100 O, and a uniform background cancels any charge. Its O are matched to the perfect film's by the least movement, which also names any vacant site, and a distance from the defect is from the nearest of that site and its H. r²SCAN and LAK are meta-GGAs, and HSE06 is a screened hybrid. A quadrupole coupling, as NMR sees it, is C_Q = eQV_zz/h, where V_zz is the largest principal value in size of the electric field gradient at the nucleus, with the atoms at rest and no spin. η is that tensor's asymmetry, from 0 to 1, and near 1 the sign of C_Q means little. Q is 2.85783 for ²H, −25.58 for ¹⁷O, 772 for ¹¹⁵In, 107 for ⁷¹Ga and 122 for ⁶⁷Zn, in mb (Pyykkö, Mol. Phys. 116, 1328, 2018), the last good to 8%. The cores are frozen, so their polarisation is left out. The atoms described are any H, any hydroxyl's O, the nearest metal to any H on metal and, where electrons are trapped, the nearby metal or pair of metals whose spheres gain most s electrons in r²SCAN. Beside an H, those must also match the metals that hold the electrons in our DFT code. If that leaves no O or no metal, the most changed one is added, which is that within 4 Å whose 1s level the defect moves most, up or down. In, Ga and Zn count as bonded to O within 2.65, 2.35 and 2.5 Å, and to H within 2.45, 2.2 and 2.25, and H to O within 1.3.", "film's_making": "The film is modelled by 7 cubic, periodic and stoichiometric cells of 162 atoms, with no surface and no hydrogen of their own. A learned potential cooled each from a melt, at 10 K/ps from 1,900 to 700 K, at no pressure. 3 more of this film's cells were dropped for beginning to crystallise. r²SCAN relaxed the cells to zero pressure, though a cube keeps a shear stress of about 1 GPa, and aged them: it put a vacancy (neutral, and +2) or a proton at each O, or a hydride beside each metal atom, relaxed, undid that and relaxed again, and kept any form that was over 0.04 eV lower with no O–O or metal–metal bond. A wider search can still find lower ones. A sputtered or ALD film isn't made so, and its structure may differ.", "known_errors": "Against PySCF's r²SCAN with all electrons in 11 small molecules, the gradients at In, Ga and Zn were on average 10 to 12% too small with the usual potentials, and 2 to 4% with semicore ones, which free the next s and p shells. With either they were about 4% too small at O, and 3% too large at H. In four cells of amorphous InGaZnO₄, semicore potentials raised In's by 10%, Ga's by 9% and Zn's by 4%. No value here is corrected for that. In five defects' cells with the usual potentials, a cutoff of 600 eV or four k-points moved an element's in r²SCAN by under 1% on average. No larger cell was tried, and no second code has repeated a film.", "lab_check": "Against seven measured couplings of Zn, Ga and O in crystalline oxides and hydroxides, r²SCAN's median miss was 20%, which misses our bar of 15%, LAK's 20% and HSE06's 18%. r²SCAN's were 20 to 26% too small at three Ga, 43% at the one Zn, and up to 17% too large at three O. With semicore potentials, which we tried afterwards, its median miss was 18%. We found none at In or H, or in a film.", "series": "Quadrupole couplings: single H atoms in oxygen vacancies in amorphous In–Ga–Zn oxide (In:Ga:Zn = 2:1:3)", "cell": {"name": "cell 1, site 143", "atoms_with_no_defect": "In24 Ga12 Zn36 O90", "side_Å": 12.56, "film's_density_g/cm³": 6.06}, "charge": "+1", "hydrogen_is": "H on metal", "metals_about_the_vacant_site_in_the_perfect_film": "InZn2", "atoms_within_4_Å_of_the_defect_or_described_below,_by_their_numbers_in_this_cell,_xyz_in_Å": "the vacant site: -1.20 0.60 0.32; H 161: 0.00 0.00 0.00; Zn 37: -0.45 0.27 -1.50; Zn 50: -0.71 -1.51 0.77; In 17: -3.02 1.49 -1.16; O 72: -2.33 -0.35 -1.72; O 159: -0.34 -0.80 2.60; O 160: -0.99 2.15 -2.02; O 85: 1.05 -2.45 1.12; Zn 70: -0.13 1.07 3.11; O 99: -1.30 -2.64 -0.75; O 122: -2.89 3.11 0.03; Ga 33: 1.71 -1.11 2.36; In 22: -2.75 2.71 2.04; O 126: -2.69 -1.95 1.39; O 114: -2.52 1.03 3.16; O 103: 1.80 0.75 2.65; O 75: -0.51 2.89 2.60; O 79: 0.23 -0.15 -3.32; O 83: 2.65 0.21 -2.01; O 113: -4.62 0.39 -0.11; Zn 59: 1.70 -1.33 -2.70; In 0: -3.41 -1.95 -0.65; Zn 64: 0.91 3.28 1.32; In 11: -3.43 -0.82 2.93; Zn 46: -0.72 -2.62 -2.57; O 136: 2.73 2.60 0.68; Zn 43: 1.70 -3.48 -0.42; O 81: 1.23 -3.05 -2.25", "nuclei": [{"nucleus": "²H of atom 161", "is": "an H on metal", "neighbours_(and_how_many_O_each_metal_has)": "Zn at 1.59 Å (3 O), Zn at 1.84 Å (4 O); nearest O at 2.75 and 2.89 Å", "C_Q_MHz": {"r²SCAN": 0.06, "LAK": 0.062, "HSE06": 0.061}, "η": {"r²SCAN": 0.4, "LAK": 0.39, "HSE06": 0.42}}, {"nucleus": "¹⁷O of atom 83", "is": "the most changed O within 4 Å", "neighbours_(and_how_many_O_each_metal_has)": "Zn at 1.94 Å (4 O), In at 2.15 Å (5 O), Zn at 2.16 Å (5 O), In at 2.24 Å (5 O)", "from_the_defect_Å": 3.34, "in_the_perfect_film": "Zn at 1.88 Å (3 O), Zn at 2.07 Å (4 O), In at 2.24 Å (6 O), In at 2.39 Å (6 O)", "moved_from_there_Å": 0.89, "in_the_perfect_film_in_r²SCAN": {"C_Q_MHz": 3.44, "η": 0.28}, "C_Q_MHz": {"r²SCAN": -3.84, "LAK": -3.59, "HSE06": -3.99}, "η": {"r²SCAN": 0.84, "LAK": 0.81, "HSE06": 0.88}}, {"nucleus": "⁶⁷Zn of atom 37", "is": "the nearest metal to an H on metal", "neighbours": "O at 1.98, 2.00 and 2.02 Å; H at 1.59 Å; nearest metal In at 2.87 Å", "from_the_defect_Å": 1.59, "in_the_perfect_film": "O at 1.85, 1.88 and 2.09 Å; nearest metal In at 2.94 Å", "moved_from_there_Å": 1.16, "in_the_perfect_film_in_r²SCAN": {"C_Q_MHz": 45.3, "η": 0.96}, "C_Q_MHz": {"r²SCAN": -21.4, "LAK": -21.6, "HSE06": -22.7}, "η": {"r²SCAN": 0.37, "LAK": 0.36, "HSE06": 0.34}}], "other_atoms_within_4_Å": {"columns": "the atom (and its neighbours), its distance from the defect in Å, C_Q in MHz in the perfect film in r²SCAN, the same here in r²SCAN, LAK and HSE06, and η here in r²SCAN", "rows": ["Zn 50 (4 O and 1 H, was 5 O) 1.84 -27.5 22.6 22.9 22.3 0.91", "In 17 (5 O, was 6 O) 2.51 357 -363 -362 -384 0.37", "O 72 (In3Zn) 2.52 3.10 -1.79 -1.68 -1.90 0.93", "O 159 (InGaZn2, was In2Zn2) 2.74 2.60 -2.36 -2.20 -2.48 0.36", "O 160 (In2Zn2, was In3Zn2) 2.82 0.80 -2.55 -2.32 -2.73 0.37", "O 85 (GaZn3) 2.89 -4.49 -3.44 -3.32 -3.54 0.60", "Zn 70 (5 O) 3.02 -19.2 -20.8 -21.1 -21.7 0.73", "O 99 (In2Zn2, was InZn3) 3.04 3.00 -1.65 -1.59 -1.63 0.48", "O 122 (In2Zn, was In3Zn) 3.04 4.21 5.55 5.12 5.80 0.07", "Ga 33 (5 O, was 4 O) 3.12 -19.6 13.8 13.9 14.3 0.69", "In 22 (5 O) 3.13 -232 -281 -279 -296 0.75", "O 126 (In3Zn) 3.14 3.04 2.52 2.37 2.73 0.21", "O 114 (In3Zn) 3.16 5.20 4.53 4.32 4.72 0.53", "O 103 (InGaZn) 3.28 4.73 4.62 4.21 4.89 0.80", "O 75 (InZn3) 3.30 -1.58 -1.93 -1.85 -1.97 0.43", "O 79 (InZn3) 3.33 5.04 1.91 1.84 2.00 0.03", "O 113 (In2Ga, was In3Ga) 3.45 -3.19 -3.15 -2.96 -3.31 0.76", "Zn 59 (4 O) 3.46 -23.5 -26.0 -26.3 -27.8 0.62", "In 0 (6 O) 3.51 -158 210 207 222 0.60", "Zn 64 (4 O) 3.56 21.4 20.5 21.0 20.9 0.69", "In 11 (5 O, was 6 O) 3.71 -221 -183 -181 -191 0.86", "Zn 46 (4 O) 3.74 21.3 12.2 12.6 12.5 0.80", "O 136 (In2GaZn) 3.83 -2.70 3.14 3.03 3.20 0.94", "Zn 43 (4 O, was 5 O) 3.89 -22.0 -17.2 -17.5 -17.8 0.37", "O 81 (Zn4, was InZn3) 3.98 -3.31 3.50 3.40 3.56 0.61"]}, "run_times": ["r²SCAN ground state, with core levels and field gradients, in VASP, 2 runs (162 atoms): 699 to 709 s each on 16 vCPUs (AMD EPYC).", "LAK ground state, with core levels and field gradients, in VASP (162 atoms): 737 s on 16 vCPUs (Intel Xeon).", "HSE06 ground state, with core levels and field gradients, in VASP (162 atoms): 3,572 s on 16 vCPUs (AMD EPYC)."]}